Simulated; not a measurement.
{"formula": "Hf3Ni2RhGa3", "space_group": "P-62m", "property": "relaxed structure and formation energy", "method": {"name": "r²SCAN", "program": "dft", "known_error": "On alloys and other crystals with few anions or none in our tests, it missed measured formation enthalpies by 0.05 eV per atom and volumes by 1.5% on average. Its competing phases and elements may have used any of our builds. Put on one zero, their energies agreed within 0.13 meV per atom in nine of ten, but about one magnetic run in fifty ended in another state."}, "notes": ["A learned potential took the relaxation's first steps, and DFT finished it. No distortion of lower symmetry was looked for, except any that an order of spins or orbitals brings, so the crystal may be unstable against one.", "The values with spin–orbit coupling rest on a further run, with no atom moved. All the others leave it out.", "The hull is built from a list of measured and predicted phases of these elements, in the same method. Most of those were relaxed by a learned potential and then loosely by DFT, which in a few left the potential's cell as it was.", "In our tests the cohesive energies of 22 transition metals missed by 0.4 eV per atom on average, and a compound carries its elements' errors in proportion.", "The states at the Fermi level are averaged over about 0.1 eV.", "Our list of phases has no other structure of this formula, so none was compared."], "structure": {"cell": {"a": 6.972, "c": 3.352}, "sites": [["Hf", "3f", 0.399, 0, 0], ["Ni", "2d", "1/3", "2/3", 0.5], ["Rh", "1a", 0, 0, 0], ["Ga", "3g", 0.7236, 0, 0.5]], "relaxed_in": "r²SCAN", "before_relaxation": {"source": "a calculated one from the Open Quantum Materials Database", "space_group": "P-62m", "cell": {"a": 6.95, "c": 3.439}, "sites": [["Hf", "3f", 0.4018, 0, 0], ["Ni", "2d", "1/3", "2/3", 0.5], ["Rh", "1a", 0, 0, 0], ["Ga", "3g", 0.7258, 0, 0.5]]}}, "values": {"formation_energy_eV_per_atom": -0.72, "energy_above_hull_meV_per_atom": 22, "cohesive_energy_eV_per_atom": 5.43, "band_gap_eV": 0.0, "states_at_fermi_level_per_eV_per_atom": 0.38, "unenhanced_sommerfeld_coefficient_mJ_per_K2_per_mol_of_atoms": 0.9, "density_g_per_cm3": 11.36, "volume_Å3_per_atom": 15.68, "magnetic_order": "none", "formation_energy_with_spin_orbit_eV_per_atom": -0.721, "band_gap_with_spin_orbit_eV": 0.0, "states_at_fermi_level_with_spin_orbit_per_eV_per_atom": 0.4, "dimensions_of_bonding": 3, "is_polar": false, "nearest_neighbours_Å": {"Ni–Ga": 2.55, "Rh–Ga": 2.55, "Hf–Ni": 2.71}, "neighbours": {"Hf": "4 Ni at 2.71 Å, 1 Rh at 2.78 Å, 6 Ga (2 at 2.82 and 4 at 2.98 Å) and 2 Hf at 3.35 Å", "Ni": "3 Ga at 2.55 Å and 6 Hf at 2.71 Å", "Rh": "6 Ga at 2.55 Å and 3 Hf at 2.78 Å", "Ga": "2 Ni at 2.55 Å, 2 Rh at 2.55 Å and 6 Hf (2 at 2.82 and 4 at 2.98 Å)"}, "shortest_distances_of_other_pairs_Å": {"Ga–Ga": 3.34, "Ni–Ni": 3.35, "Rh–Rh": 3.35}, "lowest_mixture_of_other_formulas": [{"formula": "HfNiGa", "space_group": "P-62m", "share_of_atoms": 0.5, "formation_energy_eV_per_atom": -0.672, "structure_is_from": "the Materials Project"}, {"formula": "Hf3NiRh2Ga3", "space_group": "P-62m", "share_of_atoms": 0.5, "formation_energy_eV_per_atom": -0.813, "structure_is_from": "OQMD"}], "energy_above_that_mixture_meV_per_atom": 22}, "notes_on_the_results": {"notes": ["The formation energy is relative to hcp Hf, ferromagnetic fcc Ni, fcc Rh and α-Ga.", "No lower state came from starting with parallel or opposed spins."]}, "run_times": {"relaxation_and_ground_state": ["The learned potential PET-OMat, first guess at the structure, which DFT may not use (9 atoms): 15 s on 4 vCPUs (AMD EPYC).", "r²SCAN single point, 11 runs: from 8 s (9 atoms, 300 k-points, light settings) to 60 s (18 atoms, 150 k-points, spin-polarised, light settings) on 4 vCPUs (AMD EPYC), summing to 4.6 min.", "r²SCAN single point (18 atoms, 198 k-points, spin-polarised, light settings): 39 s on 16 vCPUs (AMD EPYC).", "r²SCAN relaxation (9 atoms, 297 k-points, 6 steps): 36 s on 4 vCPUs (AMD EPYC).", "r²SCAN single point with band energies (9 atoms, 432 k-points, bands at 162 k-points): 17 s on 16 vCPUs (AMD EPYC).", "r²SCAN single point with density of states (9 atoms, 225 k-points, 1,800-point k-mesh for the density of states): 20 s on 4 vCPUs (AMD EPYC).", "r²SCAN+SOC single point with density of states (9 atoms, 225 k-points, 1,800-point k-mesh for the density of states): 30 s on 16 vCPUs (AMD EPYC).", "Together these used 46 vCPU-minutes."]}}